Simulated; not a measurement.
{"formula": "MoFe4Ru", "space_group": "F-43m", "property": "Mössbauer parameters", "of": {"nucleus": "99Ru"}, "method": {"name": "r²SCAN", "program": "dft", "known_error": "In our tests its isomer shifts missed 11 measured ones by 0.06 mm/s on average, of a range of 1.9."}, "notes": ["The parameters are for atoms at rest. Velocities are for the γ ray of 89.4 keV.", "The hyperfine field rests on the calculated magnetic order, leaves out its orbital and dipolar parts, which can be as large, and isn't given as a value. In our tests on two oxides, with parallel spins, it was 0.9 and 2.9 times the measured one.", "The isomer shift is against Ru metal, from the density at the nucleus by a straight line that is fitted to the measured shifts of 11 sites. Four of those are complex ions, which we calculated in salts of our own choice.", "The remaining notes are on the crystal's structure and ground state.", "r²SCAN puts the magnetic metals Cr, Fe and Co too low in energy beside many of their compounds, so one that has been made can seem unstable, most of all where that element is among its competing phases.", "r²SCAN can give a metal moments that are too large, or that the real one lacks, and can choose the wrong order."], "caution": "The crystal's structure or ground state is in some doubt; see the notes after the results.", "values": {"sites": {"Ru": {"isomer_shift_mm_per_s": -0.18, "quadrupole_coupling_mm_per_s": 0, "contact_hyperfine_field_T": null}}}, "structure": {"cell": {"a": 6.713}, "sites": [["Mo", "4a", 0, 0, 0], ["Fe", "16e", 0.625, 0.625, 0.625], ["Ru", "4c", 0.25, 0.25, 0.25]], "relaxed_in": "r²SCAN", "starting_structure": "a calculated one from the Alexandria database"}, "ground_state": {"method": "r²SCAN", "program": "dft", "energy_above_hull_meV_per_atom": 150, "magnetic_order": "ferrimagnetic"}, "notes_on_the_results": {"notes": ["At Ru the calculation gives a contact hyperfine field of −34.2 T, counted as positive along the crystal's net spin moment.", "By Löwdin's projections, Ru's d orbitals hold 7.37 electrons. These counts move charge from anions to cations, so they compare only between sites with like neighbours, and to about 0.03 electron.", "The remaining notes are on the crystal's structure and ground state.", "The ground state leaves out spin–orbit coupling, which is strong on Ru, and can change or remove the moments, and with them the order and any gap."]}, "run_times": {"this_property": ["r²SCAN single point with electric field gradients, 2 runs (6 atoms, spin-polarised): 67 s (14×14×14 k-mesh) and 99 s (17×17×17 k-mesh) on 4 vCPUs (AMD EPYC).", "r²SCAN single point (6 atoms, 11×11×11 k-mesh, spin-polarised): 49 s on 4 vCPUs (AMD EPYC).", "Together these used 14 vCPU-minutes."]}}